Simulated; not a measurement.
{"material": "amorphous Si₀.₈Ga₀.₂O₁.₃₈N₀.₃₅ on Ga₂AsSb", "family": "amorphous insulators on silicon, germanium and other cubic channels", "design": {"channel": "Ga2AsSb", "host": "Si", "guest": "Ga", "share": 0.2, "nitrogen": 0.2}, "what": "one periodic stack of amorphous Si₀.₈Ga₀.₂O₁.₃₈N₀.₃₅ and Ga₂AsSb(001), with two interfaces", "formula": "Ga60As20N22O93Sb20Si48", "method": "A stack is periodic, with two abrupt interfaces on Ga₂AsSb(001), and has no native oxide, interlayer, hydrogen or fixed charge. Both of the channel's faces end in Ga. The insulator has just enough extra anions to take the electrons of the faces' cut bonds. The channel is an unstrained, ordered cell of eight atoms, and not a random alloy. The insulator was melted and quenched between the faces by the learned potential PET-MAD, with every mass set to 25 u, under restraints that keep the channel whole, its back bonds free of anions, the anions apart and the film unpolarised. Then r²SCAN relaxed it for up to about eight steps at one k-point, with the channel's inner planes held, and lined up the two sides by the potentials at their atoms. The insulator's edges are medians over 6 cells of the glass alone, which PET-MAD quenched and r²SCAN relaxed. They are from PBE0 with 1/ε∞ of exact exchange, in one snapshot of PET-MAD's zero-point and 300 K vibrations. The channel's edges are HSE06's at r²SCAN's lattice, with the valence edge raised as spin–orbit coupling raises r²SCAN's. The code is our DFT code, but for the channel's lattice and spin–orbit shift and the glass's ε∞, which are VASP's.", "check_against_measurements": {"summary": "This method failed its check, against internal photoemission from one group on 12 channels and photoemission from seven groups on silicon. Between channels, a change in the insulator's conduction edge over the channel's valence edge was 0.68 eV off (root mean square), where 0.5 was allowed and predicting no change gives 0.70. A change of insulator was 0.69 eV off for electrons, against 0.64, and 0.87 for holes, against 0.92. Without silica, both were about twice as far off as predicting no change. Against internal photoemission, the conduction edges of insulators other than silica lay 0.5 eV too low on silicon, on average, and 0.5 eV too high on germanium. Barriers for holes were 0.7 eV too high on average, and Al₂O₃'s and HfO₂'s on silicon 0.9 to 2.3 eV too high. Nine of the alloy channels weren't compared, SiGe among them. The channel's gap, which the barrier for electrons subtracts, is unchecked, as are the density, the permittivity and the bonds.", "properties": {}}, "caveats": ["The potential feels no long-range field, and it sets where the ions near the interface end up, and so the interface's dipole. Melting eight pairs again in r²SCAN moved their mean barriers by up to 0.7 eV, and the standard errors leave that out.", "A stack has a gap if r²SCAN gives it over 0.3 eV at its one k-point. The others are averaged in, and the mean is unsound if they are the majority.", "By our own rule, a cell is partly crystallised if its cations' strongest Bragg peak is over half a perfect crystal's. Glassy ones have 0.15 to 0.4 of it, and some lie between.", "The hybrid's gaps of these glasses can miss those of real films by about 2 eV either way. Silica's is 9.9 eV against a measured 8.9 (Afanas'ev and Stesmans, 2000)."], "this_stack": {"electron_barrier_ev": 1.782, "hole_barrier_ev": 4.602, "r2scan_gap_at_one_k_point_ev": 0.908}, "mean_of_all_stacks": {"electron_barrier_ev": 2.849, "hole_barrier_ev": 3.535, "percent_with_a_gap": 90.0}, "partly_crystallised": false, "strongest_bragg_peak_of_the_cations": 0.169, "mean_atom_of_the_channel_faces": {"bonds_to_insulator_anions": 1.938, "bonds_to_insulator_cations": 0.125, "bonds_along_the_face": 0.0, "share_with_under_four_bonds": 0.188}, "largest_force_left_ev_angstrom": 0.055, "quench_ps": 14.1, "structure_from_learned_potential": {"lattice_angstrom": [[11.814, 0.0, 0.0], [0.0, 11.814, 0.0], [0.0, 0.0, 33.591]], "sites_fractional": [["Ga", 0.0056, 0.9935, 0.442], ["Ga", 0.2908, 0.3008, 0.4457], ["Ga", 0.9494, 0.4648, 0.4459], ["Ga", 0.2624, 0.7797, 0.4373], ["Ga", 0.4713, 0.9587, 0.4399], ["Ga", 0.7389, 0.2799, 0.4371], ["Ga", 0.4298, 0.5214, 0.4645], ["Ga", 0.7244, 0.7297, 0.446], ["As", 0.1377, 0.3895, 0.3969], ["Sb", 0.3703, 0.1241, 0.3996], ["As", 0.1295, 0.8859, 0.3947], ["Sb", 0.369, 0.6199, 0.3976], ["As", 0.6074, 0.3859, 0.3952], ["Sb", 0.8688, 0.1246, 0.3976], ["As", 0.623, 0.8675, 0.3989], ["Sb", 0.8763, 0.6274, 0.3994], ["Ga", 0.0174, 0.2513, 0.355], ["Ga", 0.2423, 0.009, 0.3512], ["Ga", 0.0141, 0.753, 0.3533], ["Ga", 0.2418, 0.4992, 0.3502], ["Ga", 0.5098, 0.2478, 0.3536], ["Ga", 0.7405, 0.9978, 0.3533], ["Ga", 0.5098, 0.7441, 0.3536], ["Ga", 0.736, 0.4961, 0.3532], ["As", 0.125, 0.125, 0.3077], ["Sb", 0.375, 0.375, 0.3077], ["As", 0.125, 0.625, 0.3077], ["Sb", 0.375, 0.875, 0.3077], ["As", 0.625, 0.125, 0.3077], ["Sb", 0.875, 0.375, 0.3077], ["As", 0.625, 0.625, 0.3077], ["Sb", 0.875, 0.875, 0.3077], ["Ga", 0.0087, 0.0, 0.2638], ["Ga", 0.2413, 0.25, 0.2638], ["Ga", 0.0087, 0.5, 0.2638], ["Ga", 0.2413, 0.75, 0.2638], ["Ga", 0.5087, 0.0, 0.2638], ["Ga", 0.7413, 0.25, 0.2638], ["Ga", 0.5087, 0.5, 0.2638], ["Ga", 0.7413, 0.75, 0.2638], ["As", 0.125, 0.375, 0.2198], ["Sb", 0.375, 0.125, 0.2198], ["As", 0.125, 0.875, 0.2198], ["Sb", 0.375, 0.625, 0.2198], ["As", 0.625, 0.375, 0.2198], ["Sb", 0.875, 0.125, 0.2198], ["As", 0.625, 0.875, 0.2198], ["Sb", 0.875, 0.625, 0.2198], ["Ga", 0.0087, 0.25, 0.1758], ["Ga", 0.2413, 0.0, 0.1758], ["Ga", 0.0087, 0.75, 0.1758], ["Ga", 0.2413, 0.5, 0.1758], ["Ga", 0.5087, 0.25, 0.1758], ["Ga", 0.7413, 0.0, 0.1758], ["Ga", 0.5087, 0.75, 0.1758], ["Ga", 0.7413, 0.5, 0.1758], ["As", 0.125, 0.125, 0.1319], ["Sb", 0.375, 0.375, 0.1319], ["As", 0.125, 0.625, 0.1319], ["Sb", 0.375, 0.875, 0.1319], ["As", 0.625, 0.125, 0.1319], ["Sb", 0.875, 0.375, 0.1319], ["As", 0.625, 0.625, 0.1319], ["Sb", 0.875, 0.875, 0.1319], ["Ga", 0.0022, 0.0078, 0.0874], ["Ga", 0.2312, 0.258, 0.0899], ["Ga", 0.0172, 0.5037, 0.0866], ["Ga", 0.2427, 0.7482, 0.0851], ["Ga", 0.5057, 0.0046, 0.0922], ["Ga", 0.741, 0.2475, 0.089], ["Ga", 0.514, 0.4991, 0.0853], ["Ga", 0.7544, 0.7357, 0.0875], ["As", 0.1452, 0.3905, 0.0414], ["Sb", 0.3653, 0.1265, 0.0525], ["As", 0.1256, 0.8867, 0.0446], ["Sb", 0.3866, 0.6268, 0.0369], ["As", 0.6309, 0.3642, 0.043], ["Sb", 0.8884, 0.1535, 0.0427], ["As", 0.6247, 0.8758, 0.0535], ["Sb", 0.9044, 0.633, 0.0387], ["Ga", 0.0331, 0.2875, 0.991], ["Ga", 0.2096, 0.0432, 0.0056], ["Ga", 0.0497, 0.772, 0.9901], ["Ga", 0.3103, 0.4578, 0.9907], ["Ga", 0.4908, 0.2348, 0.0042], ["Ga", 0.7722, 0.9822, 0.0231], ["Ga", 0.5036, 0.7939, 0.0038], ["Ga", 0.7803, 0.4738, 0.0063], ["Ga", 0.1249, 0.6329, 0.5825], ["O", 0.5979, 0.6222, 0.8466], ["N", 0.0921, 0.3257, 0.5648], ["Si", 0.9655, 0.2505, 0.5591], ["O", 0.7725, 0.638, 0.8999], ["Ga", 0.1456, 0.1707, 0.9304], ["Si", 0.2285, 0.64, 0.9284], ["Ga", 0.0637, 0.9261, 0.8941], ["Si", 0.6942, 0.2789, 0.694], ["O", 0.1042, 0.7638, 0.5551], ["Si", 0.3745, 0.9034, 0.5791], ["O", 0.2745, 0.9573, 0.6099], ["O", 0.3149, 0.8477, 0.8109], ["N", 0.1902, 0.4424, 0.7761], ["Si", 0.6697, 0.1556, 0.7755], ["Si", 0.206, 0.5862, 0.7738], ["Ga", 0.4445, 0.4853, 0.7762], ["O", 0.9708, 0.8744, 0.4758], ["O", 0.4066, 0.0122, 0.8996], ["O", 0.5781, 0.2283, 0.8005], ["O", 0.134, 0.6592, 0.8058], ["O", 0.0751, 0.8337, 0.8533], ["O", 0.3292, 0.5319, 0.6561], ["O", 0.7816, 0.8654, 0.9124], ["Si", 0.4778, 0.7531, 0.919], ["Si", 0.4927, 0.3452, 0.5219], ["Ga", 0.1378, 0.4313, 0.524], ["O", 0.6455, 0.8038, 0.6608], ["O", 0.7966, 0.169, 0.7954], ["Si", 0.9043, 0.8308, 0.5135], ["N", 0.3949, 0.8353, 0.4621], ["Si", 0.5105, 0.1167, 0.5803], ["Si", 0.2811, 0.5109, 0.6997], ["Si", 0.0829, 0.6967, 0.8498], ["Si", 0.0202, 0.4147, 0.6069], ["O", 0.7981, 0.5136, 0.5339], ["O", 0.2685, 0.2685, 0.9172], ["N", 0.6979, 0.8369, 0.825], ["Ga", 0.9005, 0.1303, 0.8988], ["O", 0.1877, 0.22, 0.7471], ["O", 0.0773, 0.3269, 0.9326], ["O", 0.8512, 0.955, 0.7835], ["O", 0.9168, 0.9174, 0.5515], ["O", 0.2146, 0.0206, 0.836], ["O", 0.8512, 0.0548, 0.6107], ["O", 0.1871, 0.74, 0.4834], ["O", 0.3446, 0.6181, 0.7902], ["O", 0.0069, 0.3559, 0.7322], ["O", 0.1706, 0.2367, 0.8346], ["Si", 0.9245, 0.5657, 0.5361], ["O", 0.7916, 0.4224, 0.4638], ["Ga", 0.7257, 0.9345, 0.8691], ["N", 0.3308, 0.8152, 0.5428], ["Si", 0.8561, 0.5688, 0.8696], ["Si", 0.3319, 0.6525, 0.6318], ["Si", 0.5843, 0.7546, 0.8362], ["Si", 0.4396, 0.33, 0.6976], ["Si", 0.2319, 0.3429, 0.6478], ["O", 0.5522, 0.8196, 0.518], ["N", 0.2277, 0.6256, 0.7245], ["O", 0.9617, 0.3059, 0.4423], ["Si", 0.2973, 0.1427, 0.732], ["O", 0.4023, 0.6183, 0.592], ["Si", 0.96, 0.9934, 0.5886], ["O", 0.7433, 0.0001, 0.6763], ["Si", 0.1269, 0.0718, 0.5218], ["N", 0.2008, 0.393, 0.6957], ["O", 0.9981, 0.8654, 0.9399], ["N", 0.2387, 0.4998, 0.9428], ["Si", 0.6485, 0.5099, 0.8253], ["O", 0.4484, 0.0074, 0.561], ["O", 0.3522, 0.6973, 0.9191], ["N", 0.4236, 0.6218, 0.5092], ["O", 0.8512, 0.0363, 0.8561], ["Si", 0.3221, 0.9867, 0.8087], ["O", 0.6213, 0.0426, 0.8757], ["Ga", 0.2365, 0.3685, 0.8235], ["O", 0.7049, 0.8398, 0.5732], ["Si", 0.1943, 0.8105, 0.5238], ["O", 0.3637, 0.8001, 0.7394], ["Si", 0.8639, 0.9151, 0.9456], ["Si", 0.5148, 0.3009, 0.8352], ["O", 0.6693, 0.6126, 0.477], ["O", 0.3123, 0.0469, 0.766], ["N", 0.0659, 0.089, 0.8885], ["O", 0.7083, 0.8456, 0.7375], ["O", 0.8295, 0.2616, 0.9034], ["O", 0.4029, 0.3716, 0.8136], ["O", 0.6951, 0.2035, 0.4816], ["Ga", 0.6052, 0.8645, 0.6112], ["O", 0.4294, 0.4229, 0.5565], ["O", 0.8346, 0.8762, 0.9905], ["O", 0.9742, 0.4261, 0.6552], ["O", 0.5989, 0.4013, 0.8494], ["O", 0.2904, 0.0785, 0.6907], ["Si", 0.6989, 0.8832, 0.6924], ["O", 0.0125, 0.0985, 0.8085], ["O", 0.8736, 0.3779, 0.9717], ["O", 0.5136, 0.0645, 0.4765], ["Ga", 0.3085, 0.0969, 0.6381], ["O", 0.1686, 0.7077, 0.9646], ["N", 0.0331, 0.1135, 0.5668], ["Si", 0.8312, 0.3832, 0.924], ["N", 0.4727, 0.2185, 0.8731], ["O", 0.7669, 0.8345, 0.4982], ["Si", 0.6062, 0.124, 0.5031], ["Si", 0.1593, 0.2041, 0.5797], ["Si", 0.7133, 0.4936, 0.4955], ["O", 0.0064, 0.5024, 0.5009], ["N", 0.2007, 0.2121, 0.6268], ["N", 0.4008, 0.3678, 0.4811], ["Si", 0.1181, 0.1161, 0.8389], ["O", 0.1488, 0.3157, 0.4865], ["N", 0.7921, 0.3691, 0.7065], ["N", 0.1995, 0.6986, 0.6244], ["O", 0.7038, 0.4443, 0.9261], ["N", 0.5379, 0.2092, 0.5413], ["Si", 0.6861, 0.5839, 0.933], ["O", 0.5132, 0.7583, 0.7948], ["Si", 0.3767, 0.5509, 0.5504], ["N", 0.9966, 0.5377, 0.5796], ["Si", 0.9216, 0.3806, 0.6953], ["Ga", 0.1618, 0.8504, 0.6343], ["O", 0.1568, 0.6551, 0.8873], ["N", 0.0689, 0.1088, 0.4782], ["Si", 0.4269, 0.7705, 0.5056], ["O", 0.7208, 0.2052, 0.653], ["Si", 0.668, 0.8818, 0.529], ["N", 0.1091, 0.1464, 0.9826], ["Si", 0.4918, 0.0732, 0.868], ["O", 0.9088, 0.4682, 0.8969], ["O", 0.5632, 0.648, 0.9304], ["O", 0.4589, 0.8408, 0.61], ["N", 0.4796, 0.1265, 0.9618], ["O", 0.4414, 0.1525, 0.6189], ["O", 0.1894, 0.8463, 0.6893], ["O", 0.0356, 0.9311, 0.6211], ["O", 0.4039, 0.234, 0.7299], ["O", 0.1988, 0.4377, 0.8692], ["O", 0.4193, 0.3493, 0.9728], ["Si", 0.7205, 0.9092, 0.782], ["O", 0.16, 0.9441, 0.5217], ["O", 0.9101, 0.3152, 0.5967], ["Si", 0.3827, 0.7585, 0.7838], ["O", 0.6709, 0.1851, 0.7292], ["O", 0.6402, 0.0203, 0.7785], ["O", 0.4031, 0.4557, 0.7229], ["O", 0.369, 0.3248, 0.6568], ["O", 0.8691, 0.051, 0.9433], ["O", 0.1584, 0.4328, 0.6218], ["O", 0.2857, 0.988, 0.9616], ["O", 0.6073, 0.4177, 0.5106], ["O", 0.7171, 0.5967, 0.9794], ["O", 0.2334, 0.5369, 0.5478], ["O", 0.929, 0.2594, 0.5139], ["O", 0.2302, 0.1463, 0.5434], ["O", 0.6251, 0.0444, 0.6083], ["O", 0.5707, 0.3394, 0.6889], ["Si", 0.4182, 0.998, 0.9477], ["Ga", 0.4244, 0.242, 0.9265], ["Si", 0.8806, 0.068, 0.8089], ["O", 0.9144, 0.6984, 0.5253], ["Si", 0.1441, 0.3488, 0.7385], ["Si", 0.2819, 0.757, 0.7033], ["O", 0.5175, 0.8024, 0.8754], ["O", 0.7841, 0.518, 0.8319], ["O", 0.3778, 0.729, 0.6696], ["O", 0.4425, 0.0269, 0.8259], ["Si", 0.1924, 0.3913, 0.9139], ["N", 0.4831, 0.862, 0.9545], ["Si", 0.737, 0.0822, 0.6347], ["O", 0.6698, 0.0194, 0.5278], ["O", 0.5943, 0.5055, 0.7808], ["O", 0.9565, 0.6459, 0.8527], ["Si", 0.0269, 0.2459, 0.4778]]}, "structure_after_r2scan": {"lattice_angstrom": [[11.814, 0.0, 0.0], [0.0, 11.814, 0.0], [0.0, 0.0, 33.591]], "sites_fractional": [["Ga", 0.9902, 0.9969, 0.4401], ["Ga", 0.2827, 0.3053, 0.4408], ["Ga", 0.9264, 0.4681, 0.446], ["Ga", 0.2502, 0.7825, 0.4349], ["Ga", 0.4582, 0.9597, 0.4384], ["Ga", 0.7231, 0.279, 0.435], ["Ga", 0.4165, 0.5266, 0.4634], ["Ga", 0.7095, 0.7287, 0.4427], ["As", 0.1326, 0.394, 0.3955], ["Sb", 0.3635, 0.1258, 0.3984], ["As", 0.1201, 0.8913, 0.3938], ["Sb", 0.3597, 0.6239, 0.3966], ["As", 0.5972, 0.3883, 0.3931], ["Sb", 0.8577, 0.128, 0.3963], ["As", 0.6147, 0.8697, 0.3984], ["Sb", 0.8678, 0.6292, 0.3984], ["Ga", 0.0154, 0.2511, 0.355], ["Ga", 0.2394, 0.0078, 0.3502], ["Ga", 0.0117, 0.7519, 0.3532], ["Ga", 0.2416, 0.4985, 0.349], ["Ga", 0.5064, 0.2454, 0.3523], ["Ga", 0.7364, 0.9949, 0.3525], ["Ga", 0.5067, 0.7431, 0.3533], ["Ga", 0.733, 0.4945, 0.3523], ["As", 0.125, 0.125, 0.3077], ["Sb", 0.375, 0.375, 0.3077], ["As", 0.125, 0.625, 0.3077], ["Sb", 0.375, 0.875, 0.3077], ["As", 0.625, 0.125, 0.3077], ["Sb", 0.875, 0.375, 0.3077], ["As", 0.625, 0.625, 0.3077], ["Sb", 0.875, 0.875, 0.3077], ["Ga", 0.0087, 0.0, 0.2638], ["Ga", 0.2413, 0.25, 0.2638], ["Ga", 0.0087, 0.5, 0.2638], ["Ga", 0.2413, 0.75, 0.2638], ["Ga", 0.5087, 0.0, 0.2638], ["Ga", 0.7413, 0.25, 0.2638], ["Ga", 0.5087, 0.5, 0.2638], ["Ga", 0.7413, 0.75, 0.2638], ["As", 0.125, 0.375, 0.2198], ["Sb", 0.375, 0.125, 0.2198], ["As", 0.125, 0.875, 0.2198], ["Sb", 0.375, 0.625, 0.2198], ["As", 0.625, 0.375, 0.2198], ["Sb", 0.875, 0.125, 0.2198], ["As", 0.625, 0.875, 0.2198], ["Sb", 0.875, 0.625, 0.2198], ["Ga", 0.0087, 0.25, 0.1758], ["Ga", 0.2413, 0.0, 0.1758], ["Ga", 0.0087, 0.75, 0.1758], ["Ga", 0.2413, 0.5, 0.1758], ["Ga", 0.5087, 0.25, 0.1758], ["Ga", 0.7413, 0.0, 0.1758], ["Ga", 0.5087, 0.75, 0.1758], ["Ga", 0.7413, 0.5, 0.1758], ["As", 0.125, 0.125, 0.1319], ["Sb", 0.375, 0.375, 0.1319], ["As", 0.125, 0.625, 0.1319], ["Sb", 0.375, 0.875, 0.1319], ["As", 0.625, 0.125, 0.1319], ["Sb", 0.875, 0.375, 0.1319], ["As", 0.625, 0.625, 0.1319], ["Sb", 0.875, 0.875, 0.1319], ["Ga", 0.003, 0.0073, 0.0876], ["Ga", 0.2351, 0.256, 0.09], ["Ga", 0.0148, 0.5046, 0.0859], ["Ga", 0.2427, 0.7466, 0.085], ["Ga", 0.5051, 0.0049, 0.092], ["Ga", 0.737, 0.2524, 0.0881], ["Ga", 0.5108, 0.5003, 0.085], ["Ga", 0.753, 0.737, 0.0875], ["As", 0.1509, 0.3911, 0.0413], ["Sb", 0.3643, 0.1227, 0.0511], ["As", 0.1217, 0.8818, 0.0445], ["Sb", 0.3865, 0.6277, 0.0343], ["As", 0.6222, 0.3657, 0.0415], ["Sb", 0.8844, 0.151, 0.0419], ["As", 0.6223, 0.8754, 0.0518], ["Sb", 0.8949, 0.629, 0.0368], ["Ga", 0.0484, 0.2614, 0.999], ["Ga", 0.2158, 0.0272, 0.0048], ["Ga", 0.0377, 0.7654, 0.9915], ["Ga", 0.3077, 0.462, 0.987], ["Ga", 0.4844, 0.2339, 0.0018], ["Ga", 0.7707, 0.9784, 0.0206], ["Ga", 0.5087, 0.7909, 0.9995], ["Ga", 0.761, 0.4811, 0.0029], ["Ga", 0.1027, 0.6372, 0.5797], ["O", 0.5803, 0.6263, 0.8399], ["N", 0.0692, 0.3285, 0.5631], ["Si", 0.9428, 0.2545, 0.5561], ["O", 0.7526, 0.6379, 0.8954], ["Ga", 0.1344, 0.1723, 0.9289], ["Si", 0.2148, 0.6425, 0.9259], ["Ga", 0.0497, 0.9313, 0.8913], ["Si", 0.6695, 0.2844, 0.6918], ["O", 0.0825, 0.7665, 0.5515], ["Si", 0.3514, 0.9077, 0.5774], ["O", 0.25, 0.9601, 0.608], ["O", 0.296, 0.8481, 0.8103], ["N", 0.1669, 0.4431, 0.7745], ["Si", 0.6479, 0.1619, 0.7736], ["Si", 0.1845, 0.5875, 0.7727], ["Ga", 0.4253, 0.488, 0.7749], ["O", 0.9486, 0.8775, 0.4728], ["O", 0.3921, 0.0119, 0.8982], ["O", 0.5512, 0.2342, 0.796], ["O", 0.115, 0.6632, 0.8039], ["O", 0.0495, 0.8331, 0.8517], ["O", 0.3041, 0.5354, 0.6552], ["O", 0.7749, 0.8678, 0.9088], ["Si", 0.4635, 0.7552, 0.9152], ["Si", 0.4729, 0.3478, 0.5197], ["Ga", 0.1172, 0.4336, 0.5225], ["O", 0.6244, 0.8079, 0.6598], ["O", 0.7725, 0.1797, 0.7944], ["Si", 0.883, 0.8351, 0.5111], ["N", 0.384, 0.8341, 0.4599], ["Si", 0.4869, 0.1212, 0.5788], ["Si", 0.2564, 0.5122, 0.6987], ["Si", 0.0637, 0.6971, 0.8487], ["Si", 0.9967, 0.418, 0.6046], ["O", 0.7761, 0.5209, 0.5317], ["O", 0.256, 0.2705, 0.9136], ["N", 0.6816, 0.842, 0.8216], ["Ga", 0.8836, 0.1354, 0.8993], ["O", 0.1586, 0.2193, 0.7429], ["O", 0.067, 0.3232, 0.9356], ["O", 0.8341, 0.97, 0.7819], ["O", 0.8951, 0.9228, 0.5487], ["O", 0.1824, 0.0121, 0.8335], ["O", 0.8265, 0.0632, 0.6071], ["O", 0.1699, 0.7452, 0.4803], ["O", 0.3254, 0.6197, 0.7877], ["O", 0.9807, 0.3565, 0.7299], ["O", 0.178, 0.2255, 0.8282], ["Si", 0.9029, 0.5707, 0.5346], ["O", 0.7728, 0.4234, 0.4627], ["Ga", 0.7104, 0.9364, 0.8672], ["N", 0.3097, 0.8203, 0.5404], ["Si", 0.8363, 0.566, 0.8661], ["Si", 0.3058, 0.6554, 0.6307], ["Si", 0.5672, 0.7595, 0.8318], ["Si", 0.4127, 0.3297, 0.6969], ["Si", 0.2045, 0.3442, 0.6469], ["O", 0.5327, 0.8224, 0.5187], ["N", 0.2023, 0.6266, 0.7231], ["O", 0.9492, 0.3135, 0.4394], ["Si", 0.2697, 0.141, 0.7308], ["O", 0.3772, 0.6198, 0.5912], ["Si", 0.9355, 0.9989, 0.5862], ["O", 0.7205, 0.0043, 0.6721], ["Si", 0.1073, 0.0759, 0.5196], ["N", 0.1733, 0.3967, 0.6942], ["O", 0.9897, 0.87, 0.9368], ["N", 0.2332, 0.5013, 0.9386], ["Si", 0.6308, 0.512, 0.8206], ["O", 0.4241, 0.0122, 0.5593], ["O", 0.3344, 0.7084, 0.9168], ["N", 0.4041, 0.6251, 0.5084], ["O", 0.8324, 0.0447, 0.855], ["Si", 0.2957, 0.9871, 0.8078], ["O", 0.6023, 0.0421, 0.8693], ["Ga", 0.2144, 0.3707, 0.823], ["O", 0.6858, 0.8452, 0.573], ["Si", 0.1742, 0.8142, 0.521], ["O", 0.3339, 0.8029, 0.7383], ["Si", 0.856, 0.9147, 0.9432], ["Si", 0.4937, 0.304, 0.8329], ["O", 0.6477, 0.6115, 0.4723], ["O", 0.2817, 0.0451, 0.7646], ["N", 0.0484, 0.0961, 0.8865], ["O", 0.6976, 0.8551, 0.7352], ["O", 0.8031, 0.2608, 0.9007], ["O", 0.3806, 0.3774, 0.8123], ["O", 0.6749, 0.2049, 0.4794], ["Ga", 0.582, 0.8603, 0.61], ["O", 0.4059, 0.4249, 0.5537], ["O", 0.8263, 0.8705, 0.9872], ["O", 0.9524, 0.4228, 0.6529], ["O", 0.5791, 0.4052, 0.8448], ["O", 0.2668, 0.0768, 0.6892], ["Si", 0.6808, 0.8887, 0.6904], ["O", 0.9899, 0.1204, 0.808], ["O", 0.8374, 0.3861, 0.9676], ["O", 0.4935, 0.0671, 0.4753], ["Ga", 0.2838, 0.0995, 0.6369], ["O", 0.1492, 0.7043, 0.9618], ["N", 0.0098, 0.1173, 0.5641], ["Si", 0.802, 0.3838, 0.9211], ["N", 0.4569, 0.2202, 0.8706], ["O", 0.7456, 0.8372, 0.4971], ["Si", 0.5863, 0.1269, 0.5019], ["Si", 0.1348, 0.2066, 0.5786], ["Si", 0.693, 0.4958, 0.4935], ["O", 0.9856, 0.5059, 0.5002], ["N", 0.174, 0.2137, 0.6258], ["N", 0.3894, 0.3702, 0.477], ["Si", 0.1001, 0.1212, 0.8374], ["O", 0.1311, 0.3222, 0.4847], ["N", 0.7645, 0.3807, 0.7014], ["N", 0.1756, 0.7038, 0.6214], ["O", 0.6752, 0.4462, 0.919], ["N", 0.5167, 0.2123, 0.5393], ["Si", 0.6642, 0.5834, 0.9282], ["O", 0.4945, 0.7647, 0.7902], ["Si", 0.3548, 0.5538, 0.5491], ["N", 0.974, 0.5423, 0.578], ["Si", 0.8961, 0.3844, 0.6934], ["Ga", 0.1367, 0.8544, 0.6325], ["O", 0.1452, 0.655, 0.8839], ["N", 0.0539, 0.1144, 0.4755], ["Si", 0.409, 0.7734, 0.5047], ["O", 0.6971, 0.2118, 0.6507], ["Si", 0.649, 0.8855, 0.5284], ["N", 0.1183, 0.1304, 0.9805], ["Si", 0.472, 0.0751, 0.8656], ["O", 0.8839, 0.4622, 0.8925], ["O", 0.541, 0.643, 0.923], ["O", 0.4354, 0.8443, 0.6083], ["N", 0.4728, 0.1272, 0.9582], ["O", 0.4137, 0.1577, 0.6164], ["O", 0.16, 0.8463, 0.6874], ["O", 0.0096, 0.9345, 0.6187], ["O", 0.3765, 0.2325, 0.7285], ["O", 0.1588, 0.4285, 0.868], ["O", 0.4118, 0.3485, 0.9697], ["Si", 0.7055, 0.9185, 0.78], ["O", 0.1393, 0.9482, 0.519], ["O", 0.8845, 0.3213, 0.5924], ["Si", 0.3623, 0.7613, 0.7822], ["O", 0.6541, 0.1904, 0.7271], ["O", 0.6207, 0.0262, 0.7753], ["O", 0.3775, 0.4556, 0.7219], ["O", 0.3415, 0.3271, 0.6562], ["O", 0.8569, 0.0514, 0.9427], ["O", 0.1354, 0.4346, 0.6198], ["O", 0.2935, 0.9654, 0.9635], ["O", 0.5878, 0.4216, 0.5094], ["O", 0.6936, 0.5998, 0.9745], ["O", 0.2114, 0.54, 0.5457], ["O", 0.9108, 0.2634, 0.5104], ["O", 0.2083, 0.15, 0.5426], ["O", 0.6005, 0.0538, 0.6054], ["O", 0.5431, 0.3386, 0.6874], ["Si", 0.4177, 0.9948, 0.946], ["Ga", 0.4122, 0.2436, 0.9247], ["Si", 0.8594, 0.0818, 0.8087], ["O", 0.8944, 0.7024, 0.5223], ["Si", 0.1183, 0.3501, 0.7372], ["Si", 0.2539, 0.7592, 0.7023], ["O", 0.498, 0.8036, 0.8706], ["O", 0.7662, 0.52, 0.8267], ["O", 0.3496, 0.7331, 0.6683], ["O", 0.414, 0.0342, 0.8239], ["Si", 0.1748, 0.3904, 0.9138], ["N", 0.49, 0.861, 0.9498], ["Si", 0.7124, 0.0894, 0.6318], ["O", 0.6509, 0.0226, 0.5261], ["O", 0.5756, 0.5049, 0.7759], ["O", 0.9404, 0.6396, 0.8498], ["Si", 0.0118, 0.2515, 0.4752]]}, "definitions": "The barrier for holes is the channel's valence edge less the insulator's, and that for electrons is the insulator's conduction edge less the channel's. By our own rule, the glass's valence edge passes over one filled level for every 20 anions, which in oxides usually puts it 0.2 to 0.7 eV under the highest, and with nitrogen can put it further. Its conduction edge passes over up to as many empty levels that are spread over fewer than ten atoms.", "run_times": ["r²SCAN and HSE06 on the channel's crystal in our DFT code (8 atoms): 91 s on 16 vCPUs (AMD EPYC).", "melt, quench and vibrations of the glass with PET-MAD, 6 runs (120 atoms): 1,147 to 1,505 s each on 4 vCPUs (Intel Xeon).", "r²SCAN relaxation of the glass in our DFT code, 6 runs (120 atoms): 167 to 395 s each on 16 vCPUs (AMD EPYC).", "levels of the glass in our DFT code, once with HSE06 and twice with dielectric-dependent PBE0, 6 runs (120 atoms): 233 to 493 s each on 16 vCPUs (AMD EPYC, Intel Xeon).", "melt and quench of the insulator on the channel with PET-MAD, 10 runs (263 atoms): 577 to 1,723 s each on 16 vCPUs (AMD EPYC, Intel Xeon).", "r²SCAN relaxation of the stack in our DFT code, 10 runs (263 atoms): 332 to 849 s each on 16 vCPUs (Intel Xeon)."]}